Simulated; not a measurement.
{"material": "amorphous Sb₂S₃", "nominal_atomic_percent": {"S": 60.0, "Sb": 40.0}, "how_its_cells_were_made": "A learned potential (a NEP) cooled 6 melts of about 100 atoms (starting temperature 1200 K) at 0.7 K/ps, under 0.3 GPa, and another, PET-MAD, annealed them. VASP, in r²SCAN+rVV10 without spin, then relaxed each glass's atoms and volume at 0 K. The melts were cooled under a load, which was chosen to bring six trial glasses near their measured densities. So fast a quench leaves more disorder than a real glass has, and the composition may really crystallise or unmix.", "cells": 6, "density": {"method": "The volume that VASP's r²SCAN+rVV10 gave after the learned potential's quench.", "known_error": "It was about 4% under the measured density in 32 chalcogenide glasses and films.", "g_per_cm3": 4.03}, "thermal_conductivity": {"method": "Calculated by the harmonic theory of Allen and Feldman, in r²SCAN+rVV10 without spin, by our plane-wave PAW DFT code. That relaxed each cell's atoms again at its volume, to 0.003 eV/Å, and found its force constants by perturbation theory, at 300 eV and Γ. They were interpolated to 4×4×4 wavevectors, with the long-ranged forces of the Born charges. A mode's diffusivity sums its couplings to the others by the heat flux, and we gave that sum's delta function a Gaussian's standard deviation of 0.46 to 0.48 meV, which is four spacings of the lower half of the modes. The modes have Bose–Einstein statistics, and the structure is frozen at every temperature. Anharmonicity, the long free paths of sound waves, any electrons' heat and a film's interfaces are left out.", "known_error": "It usually reads low, and it failed its check on changes. For about 35 chalcogenide glasses and films at room temperature, it gave a median of about 0.75 of the measured value, and 0.6 to 1.15 for eight in ten. Most bulk selenides read about 0.7, as did Ge₂Sb₂Te₅, the best-measured film, while one laboratory's films and two Te-rich glasses mostly read high. It followed the changes among bulk Ge–Ga–Se glasses, but among like tellurides it did worse than assuming none. Other temperatures are unchecked, and many such glasses soften or crystallise below 600 K.", "numerical_tests": "In tests on about ten chalcogenide cells, another k-point moved the value at 300 K by up to 4%, and the recommended 500 eV by about 1% at most. Leaving out the Born charges' forces lowered it by 2 to 6%. VASP's force constants, with our own sum, gave 7% more in one cell. Twice the atoms moved GeSe₂'s by −1 ± 3%.", "cautions": ["Some of these results are doubtful; see the notes after them."], "at_300_k_w_per_m_k": 0.221, "its_standard_error_over_the_cells": 0.003, "by_cell_at_300_k_w_per_m_k": {"1": 0.222, "2": 0.208, "3": 0.213, "4": 0.226, "5": 0.227, "6": 0.228}, "thermal_diffusivity_at_300_k_mm2_per_s": 0.161, "by_temperature_w_per_m_k": {"100 K": 0.169, "150 K": 0.195, "200 K": 0.209, "250 K": 0.216, "300 K": 0.221, "400 K": 0.226, "500 K": 0.228, "600 K": 0.229}, "notes_on_the_results": {"cautions": ["In cell 5, some interpolated modes away from Γ are imaginary, and are left out."]}}, "minimum_thermal_conductivity": {"method": "Cahill and Pohl's formula, for comparison, with the speeds of sound from Voigt's averages of VASP's r²SCAN+rVV10 elastic constants. For those a learned potential proposed how the ions follow a strain.", "known_error": "It reads high. For about 35 chalcogenides, the value at 300 K was a median 1.3 times the measured one, and 1.1 to 2.1 for eight in ten. Such cells' Young's moduli average about 14% under the measured ones, so the speeds are probably a little low.", "longitudinal_and_transverse_speeds_km_per_s": [2.41, 1.29], "at_300_k_w_per_m_k": 0.3, "at_high_temperature_w_per_m_k": 0.3}, "thermodynamics": {"method": "Our harmonic sums over the same r²SCAN+rVV10 modes of our DFT code, at constant volume.", "known_error": "They weren't checked against measurements. They leave out anharmonicity, expansion, the glass transition and the configurational entropy.", "heat_capacity_j_per_g_k": {"100 K": 0.228, "150 K": 0.283, "200 K": 0.313, "250 K": 0.33, "300 K": 0.34, "400 K": 0.351, "500 K": 0.357, "600 K": 0.36}, "vibrational_entropy_at_300_k_j_per_k_and_mole_of_atoms": 37.2, "zero_point_energy_mev_per_atom": 32.0}, "vibrations": {"method": "Our sums over the same harmonic r²SCAN+rVV10 modes and Allen–Feldman diffusivities of our DFT code, with the cells pooled. A participation ratio is 1 where all atoms share a mode's energy equally.", "known_error": "They weren't checked against measurements. In four cells of various glasses, VASP's wavenumbers agreed within about 5 cm⁻¹ (root mean square). So small a cell describes the lowest band poorly, and overstates a localised mode's participation ratio.", "columns": ["per cent of the modes", "their mean diffusivity in mm²/s", "per cent of the conductivity at 300 K", "their mean participation ratio at Γ", "per cent of the infrared intensity at Γ, by the Born charges of every cell"], "by_wavenumber_per_cm": {"0 to 20": [1.9, 0.581, 7.3, 0.31, 0.2], "20 to 40": [6.7, 0.365, 16.4, 0.38, 1.0], "40 to 60": [9.3, 0.248, 15.3, 0.37, 1.8], "60 to 80": [9.0, 0.182, 10.8, 0.37, 2.2], "80 to 100": [7.8, 0.143, 7.4, 0.38, 3.0], "100 to 120": [7.7, 0.128, 6.4, 0.36, 3.3], "120 to 140": [7.0, 0.112, 5.1, 0.31, 5.5], "140 to 160": [5.7, 0.094, 3.4, 0.24, 6.7], "160 to 180": [3.3, 0.089, 1.8, 0.17, 5.8], "180 to 200": [1.8, 0.064, 0.7, 0.08, 3.7], "200 to 220": [1.1, 0.037, 0.3, 0.06, 2.9], "220 to 240": [2.4, 0.083, 1.2, 0.11, 12.4], "240 to 260": [4.5, 0.121, 3.3, 0.17, 15.6], "260 to 280": [6.0, 0.146, 5.1, 0.26, 13.2], "280 to 300": [7.3, 0.142, 5.9, 0.28, 10.9], "300 to 320": [7.3, 0.122, 5.0, 0.28, 6.1], "320 to 340": [7.0, 0.095, 3.6, 0.23, 3.8], "340 to 360": [3.7, 0.045, 0.9, 0.14, 1.7], "360 to 380": [0.5, 0.004, 0.0, 0.03, 0.2]}}, "dielectric_response": {"method": "Perturbation theory in r²SCAN+rVV10 by our DFT code, on one shifted k-point, with the ions' part from the harmonic modes at Γ. One soft mode can dominate that part in a cell, so these are medians over every cell.", "known_error": "These weren't checked against measurements, and defect levels in a quenched cell's gap can inflate them. In 99 chalcogenide cells the electronic constant was a median 6% above that of a method in VASP, and the static one 9%.", "electronic_dielectric_constant": 7.74, "static_dielectric_constant": 22.0, "mean_born_charges_e": {"S": -2.14, "Sb": 3.21}}, "run_times": ["melt and quench on a learned NEP in LAMMPS, and an anneal on PET-MAD-S 1.6, 6 runs (100 atoms): 1,106 to 1,134 s each on 4 vCPUs (AMD EPYC).", "r²SCAN+rVV10 relaxation, perturbation theory with a field and Allen–Feldman sums in our DFT code, 6 runs (100 atoms): 577 to 687 s each on 16 vCPUs (AMD EPYC)."]}